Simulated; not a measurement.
{"formula": "EuCo2P2", "space_group": "I4/mmm", "property": "electric field gradients and quadrupole couplings", "method": {"name": "r²SCAN", "program": "dft", "known_error": "In our tests on 74 crystals, none a known magnet or with a U, 83 quadrupole couplings lay typically 10% from the measured ones, but small ones can be far off, and in four salts with nearly degenerate d orbitals Fe's Mössbauer splittings were mostly 1.6 to 3 times too large."}, "notes": ["The gradients are for atoms at rest. Vzz is the tensor's principal value of largest size. A coupling is the size of eQVzz/h, for the isotope's tabulated quadrupole moment Q (Stone, IAEA, INDC(NDS)-0833, 2021).", "Spin–orbit coupling is left out, which can move the gradients at and beside Eu. In our tests it moved some heavy elements' by next to nothing, and Bi's in Bi₂Se₃ by over half.", "We haven't compared a gradient at Eu with measurement, so the known error doesn't cover it.", "The gradients are those of the magnetic state, whose order, uneven filling of the orbitals or slight distortion can give a site a gradient or an asymmetry that the structure's symmetry forbids. Where it makes a site's atoms differ, the largest is given. An NQR line leaves out the hyperfine field of that order, which would split it.", "The remaining notes are on the crystal's structure and ground state.", "r²SCAN puts Eu's filled 4f levels too high, which narrows the gap of a compound of divalent Eu or closes it, and its volume can be 5% too small.", "r²SCAN can give a metal moments that are too large, or that the real one lacks, and can choose the wrong order."], "caution": "Some of these results are doubtful; see the notes after them.", "structure": {"cell": {"a": 3.778, "c": 10.804}, "sites": [["Eu", "2a", 0, 0, 0], ["Co", "4d", 0, 0.5, 0.25], ["P", "4e", 0, 0, 0.3531]], "relaxed_in": "r²SCAN", "starting_structure": "a calculated one from the Materials Project"}, "values": {"sites": {"Eu": {"Vzz_1e21_V_per_m2": -3.59, "asymmetry": 0.0, "isotope": "151Eu", "quadrupole_coupling_size_MHz": 78.5, "highest_NQR_line_MHz": 23.5}, "Co": {"Vzz_1e21_V_per_m2": -1.32, "asymmetry": 0.0, "Vzz_axis": "along c", "isotope": "59Co", "quadrupole_coupling_size_MHz": 13.4, "highest_NQR_line_MHz": 2.87}, "P": {"Vzz_1e21_V_per_m2": 2.35, "asymmetry": 0.0}}}, "ground_state": {"method": "r²SCAN", "program": "dft", "energy_above_hull_meV_per_atom": 0, "magnetic_order": "ferromagnetic", "kind_of_order_is_decided_in_this_method": false}, "notes_on_the_results": {"notes": ["By Löwdin's projections, Co's d orbitals hold 7.99 electrons, and dxy + dx²−y² − (dxz + dyz)/2 − dz² is −0.17, with z along the axis of Vzz. These counts move charge from anions to cations, so they compare only between sites with like neighbours, and to about 0.03 electron. A positive imbalance makes Vzz more positive, but uneven p orbitals, which aren't counted, often outweigh it.", "At Eu and P, a coarser mesh of k-points may change the gradient by up to a quarter, or by 0.04 × 10²¹ V/m² where it is small.", "The remaining notes are on the crystal's structure and ground state.", "Learned potentials relaxed some other structures of this formula and put them higher, and DFT didn't calculate them, so one may still be lower.", "The magnetic order is undecided, since the lowest states are too close to rank with confidence."]}, "run_times": {"this_property": ["r²SCAN single point with electric field gradients (5 atoms, 5,400 k-points, spin-polarised): 53 s on 16 vCPUs (AMD EPYC).", "r²SCAN single point with electric field gradients (5 atoms, 2,304 k-points, spin-polarised): 86 s on 4 vCPUs (AMD EPYC).", "r²SCAN single point (5 atoms, 1,200 k-points, spin-polarised): 89 s on 4 vCPUs (AMD EPYC).", "Together these used 26 vCPU-minutes."]}}